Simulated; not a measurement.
{"formula": "Sc2CoNi3", "space_group": "P6_3/mmc", "property": "relaxed structure and formation energy", "method": {"name": "r²SCAN", "program": "dft", "known_error": "On magnetic metals in our tests, it missed measured formation enthalpies by 0.08 eV per atom and volumes by 2% on average. Its competing phases and elements may have used any of our builds. Put on one zero, their energies agreed within 0.13 meV per atom in nine of ten, but about one magnetic run in fifty ended in another state."}, "notes": ["A learned potential took the relaxation's first steps, and DFT finished it. No distortion of lower symmetry was looked for, except any that an order of spins or orbitals brings, so the crystal may be unstable against one.", "The hull is built from a list of measured and predicted phases of these elements, in the same method. Most of those were relaxed by a learned potential and then loosely by DFT, which in a few left the potential's cell as it was.", "In our tests the cohesive energies of 22 transition metals missed by 0.4 eV per atom on average, and a compound carries its elements' errors in proportion.", "The states at the Fermi level are averaged over about 0.1 eV.", "The formation energy is relative to hcp Sc (ferromagnetic in r²SCAN, unlike the real metal; the moments lower that metal by about 40 meV per Sc atom), ferromagnetic fcc Co (lower in r²SCAN than its usual form) and ferromagnetic fcc Ni.", "r²SCAN puts the magnetic metals Cr, Fe and Co too low in energy beside many of their compounds, so one that has been made can seem unstable, most of all where that element is among its competing phases. In our tests, the formation energies of CoSb, Co₂P, Zr₂Co, HfCo₂, FeGe, FeSi and Cr₃Si lay about 0.1 to 0.2 eV per atom above measured ones, but those of Pt's alloys with Cr or Fe (CrPt₃, FePt, FePt₃ and Fe₃Pt) lay about as far below.", "r²SCAN can give a metal moments that are too large, or that the real one lacks, and can choose the wrong order."], "caution": "Some of these results are doubtful; see the notes after them.", "values": {"formation_energy_eV_per_atom": -0.394, "energy_above_hull_meV_per_atom": 45, "cohesive_energy_eV_per_atom": 4.85, "band_gap_eV": 0.0, "states_at_fermi_level_per_eV_per_atom": 0.6, "unenhanced_sommerfeld_coefficient_mJ_per_K2_per_mol_of_atoms": 1.41, "density_g_per_cm3": 6.61, "volume_Å3_per_atom": 13.6, "magnetic_order": "antiferromagnetic", "kind_of_order_is_decided_in_this_method": true, "net_moment_μB_per_formula_unit": 0.0, "dimensions_of_bonding": 3, "is_polar": false, "nearest_neighbours_Å": {"Co–Ni": 2.42, "Sc–Ni": 2.82}, "neighbours": {"Sc": "9 Ni (3 at 2.82 and 6 at 2.86 Å), 3 Co at 2.87 Å and 4 Sc (1 at 2.96 and 3 at 2.99 Å)", "Co": "6 Ni at 2.42 Å and 6 Sc at 2.87 Å [icosahedron]", "Ni": "2 Co at 2.42 Å, 4 Ni (2 at 2.44 and 2 at 2.46 Å) and 6 Sc (2 at 2.82 and 4 at 2.86 Å) [icosahedron]"}, "shortest_distances_of_other_pairs_Å": {"Co–Co": 3.93}, "lowest_mixture_of_other_formulas": [{"formula": "ScNi2", "space_group": "Fd-3m", "share_of_atoms": 0.667, "formation_energy_eV_per_atom": -0.488, "structure_is_from": "the Materials Project"}, {"formula": "Sc2Co3Ni", "space_group": "R-3m", "share_of_atoms": 0.333, "formation_energy_eV_per_atom": -0.341, "structure_is_from": "Alexandria"}], "energy_above_that_mixture_meV_per_atom": 45}, "structure": {"cell": {"a": 4.898, "c": 7.855}, "sites": [["Sc", "4f", "1/3", "2/3", 0.0615], ["Co", "2a", 0, 0, 0], ["Ni", "6h", 0.8327, 0.6654, 0.25]], "relaxed_in": "r²SCAN", "before_relaxation": {"source": "a calculated one from the Alexandria database", "space_group": "P6_3/mmc", "cell": {"a": 4.871, "c": 8.008}, "sites": [["Sc", "4f", "1/3", "2/3", 0.0636], ["Co", "2a", 0, 0, 0], ["Ni", "6h", 0.8329, 0.6658, 0.25]]}}, "notes_on_the_results": {"notes": ["Another structure of this formula, one from Alexandria in space group R-3m, lies 1 meV per atom below the crystal, which counts as a tie, and has nearly the same volume.", "In its magnetic order, a distortion strains the crystal by up to 0.7% and shifts atoms by up to 0.05 Å, which is averaged out in the structure that is given."]}, "run_times": {"relaxation_and_ground_state": ["The learned potential PET-OMat, first guess at the structure, which DFT may not use (12 atoms): 8 s on 4 vCPUs (AMD EPYC).", "r²SCAN single point, 7 runs (12 atoms): from 9 s (320 k-points, light settings) to 37 s (320 k-points, spin-polarised, light settings) on 4 vCPUs (Intel Xeon), summing to 2.8 min.", "r²SCAN single point, 10 runs (spin-polarised): from 20 s (24 atoms, 160 k-points, light settings) to 3.2 min (48 atoms, 252 k-points) on 16 vCPUs (Intel Xeon), summing to 9.5 min.", "r²SCAN relaxation, 8 runs (spin-polarised): from 20 s (12 atoms, 700 k-points, 4 steps) to 4.6 min (48 atoms, 64 k-points, 4 steps) on 16 vCPUs, summing to 13 min.", "r²SCAN single point with band energies (24 atoms, 280 k-points, bands at 145 k-points, spin-polarised): 70 s on 16 vCPUs (AMD EPYC).", "Together these used 6.6 vCPU-hours."]}}